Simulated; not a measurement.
{"formula": "Ca2[B3O3(OH)6](OH)·3H2O", "space_group": "P-1", "property": "band gap under pressure", "method": {"name": "r²SCAN, from cells of slightly less and more volume with the shape and atoms relaxed, at 0 K", "program": "dft", "known_error": "In our tests of r²SCAN on nine mostly stiff crystals without moments, the gap's dE/d ln V was on average 1.0 eV from the measured one and its dE/dP 7 meV per GPa, though a soft crystal's error per GPa can be many times that."}, "notes": ["The remaining notes are on the crystal's structure and ground state.", "The gap in r²SCAN is typically 20 to 30% too narrow, by our tests."], "structure": {"cell": {"a": 7.268, "b": 7.929, "c": 9.824, "alpha": 107.53, "beta": 110.82, "gamma": 94.74}, "sites": [["Ca", "2i", 0.0819, 0.3852, 0.328], ["Ca", "2i", 0.2418, 0.4187, 0.9652], ["H", "2i", 0.0055, 0.2464, 0.5981], ["H", "2i", 0.0764, 0.0432, 0.3771], ["H", "2i", 0.1277, 0.1302, 0.0834], ["H", "2i", 0.1504, 0.9344, 0.6488], ["H", "2i", 0.3072, 0.4933, 0.6897], ["H", "2i", 0.3379, 0.6475, 0.6272], ["H", "2i", 0.3588, 0.75, 0.9431], ["H", "2i", 0.3344, 0.0621, 0.9993], ["H", "2i", 0.3735, 0.9946, 0.572], ["H", "2i", 0.3946, 0.0705, 0.8586], ["H", "2i", 0.4134, 0.5945, 0.2983], ["H", "2i", 0.4366, 0.2966, 0.7764], ["H", "2i", 0.4679, 0.2724, 0.4607], ["B", "2i", 0.135, 0.7835, 0.0281], ["B", "2i", 0.1903, 0.7369, 0.2876], ["B", "2i", 0.3561, 0.029, 0.2876], ["O", "2i", 0.0017, 0.68, 0.3056], ["O", "2i", 0.0117, 0.869, 0.6059], ["O", "2i", 0.0812, 0.2405, 0.0706], ["O", "2i", 0.1427, 0.6694, 0.1214], ["O", "2i", 0.2168, 0.6988, 0.9102], ["O", "2i", 0.2342, 0.548, 0.609], ["O", "2i", 0.2408, 0.9692, 0.1186], ["O", "2i", 0.2581, 0.932, 0.3593], ["O", "2i", 0.3325, 0.6317, 0.3595], ["O", "2i", 0.3646, 0.2239, 0.3536], ["O", "2i", 0.3778, 0.1422, 0.9522], ["O", "2i", 0.4361, 0.0077, 0.6821], ["O", "2i", 0.4476, 0.4259, 0.8205]], "relaxed_in": "r²SCAN", "starting_structure": "a measured one from the Crystallography Open Database"}, "values": {"gap_slope_with_pressure_meV_per_GPa": 136, "gap_slope_with_log_volume_eV": -7.1, "least_direct_gap_slope_with_log_volume_eV": -7.36, "hydrostatic_bulk_modulus_GPa": 52.1}, "ground_state": {"method": "r²SCAN", "program": "dft", "energy_above_hull_meV_per_atom": 2, "band_gap_eV": 5.84, "magnetic_order": "none"}, "notes_on_the_results": {"notes": ["With 2% less and more volume (steps of 0.02 in ln V), and the shape and atoms relaxed, the pressure changes by +1.11 and −0.97 GPa, which is a bulk modulus of 52.1 GPa. Each 1% of volume changes a by 0.43%, b by 0.32% and c by 0.24%, and the angles too.", "The r²SCAN gap changes by +141 meV when squeezed and by −143 meV when stretched, so dE/d ln V is −7.10 eV and dE/dP is 136.2 meV per GPa.", "The least direct gap changes by +147 meV when squeezed and by −148 meV when stretched, so its dE/d ln V is −7.36 eV and its dE/dP is 141.1 meV per GPa."]}, "run_times": {"this_property": ["r²SCAN relaxation in a fixed cell, 11 runs (62 atoms, 84 k-points): from 30 s (4 steps) to 81 s (7 steps) on 16 vCPUs (AMD EPYC), summing to 10 min.", "r²SCAN single point with band energies, 3 runs (62 atoms, 36 k-points, bands at 80 k-points): 32 to 34 s each on 16 vCPUs (AMD EPYC), summing to 99 s.", "Together these used 3.2 vCPU-hours."]}}